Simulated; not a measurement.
{"formula": "KDyS2", "space_group": "R-3m", "property": "Seebeck coefficient against doping and temperature", "of": {"carriers": "electrons"}, "method": {"name": "Boltzmann equation at a constant relaxation time, on HSE06's bands without spin–orbit coupling, as our own script fitted them to its levels and r²SCAN's", "program": "Our DFT code and BoltzTraP2 26.3.1", "known_error": "In our only tests with gaps over 1 eV in r²SCAN, on three oxides and TiCoSb, whose gaps reach 2.2 eV, it fell short of all 14 measured coefficients, typically by a third. Those tests were with spin–orbit coupling."}, "notes": ["BoltzTraP2 interpolated the bands from 273 k-points that symmetry leaves distinct, and misses further points near the edges by about 1 meV.", "Each mass is that of one parabolic band with as many electrons and the same conductivity or Seebeck coefficient.", "The values without an axis are for grains of all orientations side by side.", "While one sign of carrier conducts, the coefficient depends on how the relaxation time changes with energy, and not on its length. The second set of values has scattering in proportion to the density of states, which in doped crystals missed measurements by more, nearly always falling short, and sometimes had the wrong sign.", "The highest power factor is sought among the dopings of 10¹⁷ to 10²¹ per cm³ that give the coefficient the carriers' own sign, and leave the Fermi level within 0.5 eV of the gap.", "Doping only moves the Fermi level in the static crystal's bands, which is crude at 10²¹ per cm³. Phonon drag and polarons are left out, and whether the crystal can be so doped or so heated isn't calculated.", "The remaining notes are on the crystal's structure and ground state.", "Dy is calculated as trivalent, with its 4f electrons held in the core, so their moment and levels are left out. Its PAW file is pslibrary's, regenerated with an added f projector that was set by agreement with VASP.", "The gap in r²SCAN+rVV10 is usually too narrow, but the 4f levels that are left out, above all Pr's and Tb's, can really lie inside a wide gap, and make the real one narrower still."], "caution": "Some of these results are doubtful; see the notes after them.", "structure": {"cell": {"a": 4.016, "c": 21.791}, "sites": [["K", "3a", 0, 0, 0], ["Dy", "3b", 0, 0, 0.5], ["S", "6c", 0, 0, 0.2347]], "relaxed_in": "r²SCAN+rVV10", "starting_structure": "a measured one from the Crystallography Open Database"}, "values": {"net_doping_per_cm3": [1e+18, 1e+19, 1e+20, 1e+21], "seebeck_coefficient_microvolt_per_K": {"300 K": [-531, -334, -152, -42], "600 K": [-622, -424, -232, -81], "900 K": [-677, -479, -284, -116]}, "seebeck_coefficient_with_scattering_by_density_of_states_microvolt_per_K": {"300 K": [-481, -286, -114, -22], "600 K": [-572, -374, -186, -46], "900 K": [-624, -426, -232, -72]}, "seebeck_coefficient_by_axis_microvolt_per_K": {"a": {"300 K": [-532, -335, -153, -43], "600 K": [-624, -426, -234, -85], "900 K": [-680, -482, -288, -122]}, "c": {"300 K": [-529, -333, -150, -37], "600 K": [-617, -419, -226, -70], "900 K": [-665, -467, -271, -95]}}, "conductivity_over_relaxation_time_1e18_per_ohm_m_s": {"300 K": [0.053, 0.53, 5.2, 47], "600 K": [0.051, 0.51, 5.1, 47], "900 K": [0.049, 0.49, 4.9, 45]}, "conductivity_over_relaxation_time_by_axis_1e18_per_ohm_m_s": {"a": {"300 K": [0.06, 0.6, 5.9, 55], "600 K": [0.058, 0.58, 5.8, 54], "900 K": [0.057, 0.57, 5.6, 54]}, "c": {"300 K": [0.04, 0.4, 3.9, 32], "600 K": [0.037, 0.37, 3.7, 31], "900 K": [0.035, 0.34, 3.4, 29]}}, "fermi_level_above_the_conduction_band_bottom_eV": {"300 K": [-0.1, -0.03, 0.05, 0.25], "600 K": [-0.25, -0.12, 0.01, 0.24], "900 K": [-0.42, -0.24, -0.05, 0.23]}, "conductivity_mass_in_electron_masses": {"300 K": [0.53, 0.53, 0.54, 0.6], "600 K": [0.55, 0.55, 0.56, 0.61], "900 K": [0.57, 0.57, 0.58, 0.62]}, "seebeck_mass_in_electron_masses": {"300 K": [1.3, 1.3, 1.3, 1.4], "600 K": [1.4, 1.4, 1.4, 1.4], "900 K": [1.4, 1.4, 1.4, 1.4]}, "highest_power_factor_over_relaxation_time_1e10_W_per_m_K2_s": {"300 K": 12, "600 K": 34, "900 K": 62}, "doping_at_that_power_factor_per_cm3": {"300 K": 1e+20, "600 K": 4e+20, "900 K": 8e+20}, "seebeck_coefficient_at_that_power_factor_microvolt_per_K": {"300 K": -129, "600 K": -134, "900 K": -132}, "gap_of_these_bands_eV": 3.21}, "ground_state": {"method": "r²SCAN+rVV10", "program": "our DFT code", "energy_above_hull_meV_per_atom": 0, "magnetic_order_without_4f_moments": "none"}, "notes_on_the_results": {"notes": ["The bands are r²SCAN's, corrected by a fit to HSE06's own levels at 58 k-points. Near the edges the fit misses a point that is left out of it by about 1 meV, on average.", "The bands have a gap of 3.21 eV, against a gap of 2.66 eV in r²SCAN. The 4f electrons of Dy are held in the core. That leaves out their moments, which would scatter the carriers, and their levels, which may lie in the gap and trap them.", "Within 0.3 eV of their bottom, the conduction bands have minima at the zone-boundary point k = (0, 0.5, 1) (3 valleys). Here k is in the reciprocal axes of the conventional cell. Valleys with a barrier of under 15 meV between them count as one.", "These bands leave out spin–orbit coupling, which our DFT code can't give with the PAW files that we made to hold 4f in the core. It would change the coefficient wherever it splits or moves a band's edge. In VASP's r²SCAN, the bands have a gap of 2.62 eV with it, and a gap of 2.68 eV without.", "The remaining notes are on the crystal's structure and ground state.", "Learned potentials relaxed some other structures of this formula and put them higher, and DFT didn't calculate them, so one may still be lower."]}, "run_times": {"this_property": ["Our DFT code, r²SCAN single point, 2 runs (4 atoms): 6 s (108 k-points) and 8 s (400 k-points) on 4 vCPUs (AMD EPYC).", "Our DFT code, r²SCAN single point with band energies, 7 runs (4 atoms, 108 k-points): from 5 s (bands at 10 k-points) to 8 s (bands at 122 k-points) on 4 vCPUs, summing to 48 s.", "Gaussian-process model of a hybrid's correction to the bands, 3 runs: 1 s each on 4 vCPUs, summing to 3 s.", "Our DFT code, HSE06 single point with band energies, 2 runs (4 atoms, 50 k-points, light settings): 37 s (bands at 20 k-points) and 68 s (bands at 28 k-points) on 16 vCPUs (AMD EPYC).", "BoltzTraP2, band interpolation and Boltzmann transport (4 atoms, 4 bands, 273 irreducible k-points): 6 s on 4 vCPUs (Intel Xeon).", "BoltzTraP2, band interpolation and search for valleys (4 atoms, 4 bands, 273 irreducible k-points): 4 s on 4 vCPUs (Intel Xeon).", "Together these used 33 vCPU-minutes."]}}